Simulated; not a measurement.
{"formula": "TlNiIrCl6", "space_group": "P312", "property": "band gap", "method": {"name": "HSE06, without phonons or spin–orbit coupling, but for the values that name the coupling", "program": "dft", "known_error": "In our tests on 44 magnetic insulators of 3d metals, HSE06 missed the measured gap, mostly an edge of absorption, by 0.7 eV on average, and was usually too wide."}, "notes": ["Whether the gap is direct is judged in the zone of the magnetic cell, which is twice as large as the crystal's primitive cell and folds its bands.", "Excitations within a partly filled d shell can absorb light far below this gap.", "That is with the moments along c, and is only an estimate, since a magnet's band edges may be other states in the two methods.", "The remaining notes are on the crystal's structure and ground state.", "r²SCAN+U+rVV10 can choose the wrong magnetic order, or give one to a crystal that really has none."], "caution": "The crystal's structure or ground state is in some doubt; see the notes after the results.", "structure": {"cell": {"a": 6.133, "c": 7.134}, "sites": [["Tl", "1a", 0, 0, 0], ["Ni", "1d", "1/3", "2/3", 0.5], ["Ir", "1f", "2/3", "1/3", 0.5], ["Cl", "6l", 0.3639, 0.0071, 0.6871]], "relaxed_in": "r²SCAN+U+rVV10 (U = 2.4 eV on Ni)", "starting_structure": "a calculated one from the Alexandria database"}, "values": {"band_gap_eV": 3.34, "gap_type": "indirect", "least_direct_gap_eV": 3.39, "band_gap_with_spin_orbit_eV": 3.06, "sizes_of_the_largest_moments_within_atomic_spheres_μB": {"Ni": 1.69}}, "ground_state": {"method": "r²SCAN+U+rVV10", "program": "dft", "energy_above_hull_meV_per_atom": 38, "band_gap_eV": 2.2, "band_gap_with_spin_orbit_eV": 1.92, "magnetic_order": "antiferromagnetic", "kind_of_order_is_decided_in_this_method": false}, "notes_on_the_results": {"notes": ["The gap with spin–orbit coupling is HSE06's, less the 0.28 eV that the coupling takes from the gap in r²SCAN+U+rVV10 on this structure.", "The remaining notes are on the crystal's structure and ground state.", "The magnetic order is undecided, since the lowest states are too close to rank with confidence.", "The gap depends on the order: in r²SCAN+U+rVV10 and on the same k-points, another state, with a net moment of 2.0 μB per formula unit, has a gap that is 0.08 eV narrower."]}, "run_times": {"this_property": ["HSE06 single point with band energies (18 atoms, 24 k-points, bands at 7 k-points, spin-polarised): 2.9 min on 16 vCPUs (Intel Xeon)."]}}